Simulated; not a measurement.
{"formula": "Pd6Ga2P", "space_group": "P-62m", "property": "plasma frequency and Fermi velocity", "method": {"name": "r²SCAN", "program": "The DFT code and BoltzTraP2 26.3.1", "known_error": "In our tests on 28 metals, its plasma frequencies missed the measured ones by 13% in the median and were mostly too high, most of all in the magnets Fe and FeSn, at 1.7 and 2.6 times the measured."}, "notes": ["BoltzTraP2 interpolated the bands from 336 irreducible k-points. The sums over the Fermi surface are at 300 K, without spin–orbit coupling. The plasma frequency is Drude's, unscreened. All electrons are taken to have one mean free path λ, which isn't calculated. Correlations that make electrons heavier are left out."], "values": {"plasma_frequency_eV": 4.6, "rms_fermi_velocity_1e5_m_per_s": 5.89, "resistivity_times_mean_free_path_1e-16_ohm_m2": 14.4, "lowest_plasma_frequency_eV": 4.13, "highest_plasma_frequency_eV": 5.43, "resistivity_times_mean_free_path_along_best_axis_1e-16_ohm_m2": 10.6, "resistivity_times_mean_free_path_along_worst_axis_1e-16_ohm_m2": 17.6}, "structure": {"cell": {"a": 6.694, "c": 3.374}, "sites": [["Pd", "3f", 0.2524, 0, 0], ["Pd", "3g", 0.6003, 0, 0.5], ["Ga", "2c", "1/3", "2/3", 0], ["P", "1b", 0, 0, 0.5]], "relaxed_in": "r²SCAN", "starting_structure": "a calculated one from the Alexandria database"}, "ground_state": {"method": "r²SCAN", "program": "dft", "energy_above_hull_meV_per_atom": 0, "magnetic_order": "none"}, "notes_on_the_results": {"notes": ["The plasma frequency is 4.13 eV in the ab plane and 5.43 along c, with a root mean square of 4.60. On their own k-mesh, these sums have 0.34 states per eV and atom at the Fermi level.", "The resistivity times λ is 17.6 × 10⁻¹⁶ Ω m² in the ab plane and 10.6 along c, with a harmonic mean of 14.4."]}, "run_times": {"this_property": ["r²SCAN single point with band energies, 2 runs (9 atoms, 432 k-points): 27 s (bands at 64 k-points) and 49 s (bands at 140 k-points) on 4 vCPUs (AMD EPYC).", "r²SCAN single point with band energies, 3 runs (9 atoms, 432 k-points): from 18 s to 22 s (both of those: bands at 320 k-points) on 16 vCPUs (AMD EPYC), summing to 59 s.", "BoltzTraP2, band interpolation and Boltzmann transport, 3 runs (9 atoms, 6 bands): from 7 s (64 irreducible k-points) to 7 s (336 irreducible k-points) on 4 vCPUs (Intel Xeon), summing to 21 s.", "Together these used 22 vCPU-minutes."]}}